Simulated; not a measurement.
{"formula": "HfZrPdZn", "space_group": "P4mm", "property": "magnetic ground state among collinear orders", "method": {"name": "r²SCAN", "program": "dft", "known_error": "On metals with no moment on V to Ni or in an f shell in our tests, it told rightly whether a magnet has a net moment or is an antiferromagnet in 4 of 7, gave moments to 7 of 18 that have no magnetic order, and made weak magnets' moments several times too large. Its competing phases and elements may have used any of our builds. Put on one zero, their energies agreed within 0.13 meV per atom in nine of ten, but about one magnetic run in fifty ended in another state."}, "notes": ["The moments are spins alone, and a site's is that within a sphere whose radius is about 0.4 of its atom's shortest bond.", "The values with spin–orbit coupling rest on a further run, with no atom moved and the spins started along c. All the others leave it out."], "caution": "Some of these results are doubtful; see the notes after them.", "values": {"magnetic_order": "antiferromagnetic", "kind_of_order_is_decided_in_this_method": false, "net_moment_μB_per_formula_unit": 0.0, "site_moments_μB": {"Zr": [0.2, -0.2]}, "with_spin_orbit": {"sizes_of_spin_moments_μB": {"Zr": 0.2}}, "without_it_on_the_same_k_points": {"sizes_of_spin_moments_μB": {"Zr": 0.21}}, "list_of_orders": [{"order": "the ground state's order (spins opposed in half of the Zr–Zr pairs at 3.35 Å and all at 6.50 Å)", "energy_meV_per_magnetic_atom": -6.2}, {"order": "spins opposed in half of the Zr–Zr pairs at 3.35 Å and half at 6.50 Å", "energy_meV_per_magnetic_atom": -4.1}, {"order": "spins opposed in half of the Zr–Zr pairs at 3.35 Å and none at 6.50 Å", "energy_meV_per_magnetic_atom": -1.4}, {"order": "parallel spins", "energy_meV_per_magnetic_atom": 0}]}, "structure": {"cell": {"a": 3.356, "c": 6.482}, "sites": [["Hf", "1a", 0, 0, 0], ["Zr", "1a", 0, 0, 0.497], ["Pd", "1b", 0.5, 0.5, 0.7766], ["Zn", "1b", 0.5, 0.5, 0.2425]], "relaxed_in": "r²SCAN", "starting_structure": "a calculated one from the Alexandria database"}, "ground_state": {"method": "r²SCAN", "program": "dft", "energy_above_hull_meV_per_atom": 73}, "notes_on_the_results": {"notes": ["By their coarse meshes of k-points, the list's energies can be several meV off.", "The magnetic order is undecided, since the lowest states are too close to rank with confidence. One of them has a net moment of 0.3 μB per formula unit, and the values are for another. Spins are opposed in half of the Zr–Zr pairs at 3.36 Å and in all at 4.75 Å. The spins form alternating (101) layers, 3.0 Å apart. DFT often gives a metal weak moments that the real one lacks, so this one's may not be real.", "This is the lowest state found from eight collinear starts. The list's distances and energies, per Zr, are from rougher runs with fewer k-points, on the structure relaxed from parallel spins. With the two compared states relaxed and with the full k-points, this state lies 3.5 meV per Zr below parallel spins. The list leaves out the state without moments, which lies at +0.1.", "In its magnetic order, a distortion strains the crystal by up to 0.3%, which is averaged out in the structure that is given."]}}